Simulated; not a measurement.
{"step": "Al(CH3)2* + MoCl4* → Al(CH3)2Cl* + MoCl3*", "face": "Mo(111)", "about": "Part of a network of reactions for the thermal atomic layer deposition of Mo on itself. The slab was cut from the crystal at rev-vdW-DF2's lattice (a = 3.149 Å), and is 9.7 Å thick, with its lowest 50% of atoms held. In rev-vdW-DF2 its surface energy is 8% above that of the lowest face that was tried, (110). In rev-vdW-DF2's tests of this slab with Cl, CO and an adatom, a finer k-mesh than the energies' moved an energy of adsorption by up to 0.03 eV (1.5%), a wider cell (where the site was the same) by 0.010 eV (0.6%), and more held layers by 0.06 eV (3.7%), where the percentages are of those energies' mean size.", "method": "Plane-wave PAW DFT in our DFT code. rev-vdW-DF2 made the structures and vibrations, from starts that learned potentials proposed, and r²SCAN+rVV10, optB88-vdW and RPBE are single points on those structures. optB88-vdW is close kin to rev-vdW-DF2, so their agreement shows little, and RPBE has no dispersion, so it binds large fragments too weakly. A star marks what is adsorbed. Each fragment is alone in its cell on a clean face, where a film that grows is crowded and rough. Energies are electronic, with no zero-point energy unless they say so. The slab is Mo84, with its lowest 42 atoms held, in a cell of 1.20 nm² by 27.5 Å, with a dipole correction. Its k-mesh is 2×2 shifted for structures and 3×3 shifted for energies, which are extrapolated from a Gaussian smearing of 0.2 eV. Each energy had a search for lower electronic states. rev-vdW-DF2's also tested for a magnet, and the other methods have spin only where it found one. Reactants and products are each at their lowest found, and apart, from runs that aren't among those timed here. For a metal complex that any cycle doses, a whole silane, H2, O2, O3 and N2O, that is only among the forms in which it lands from the gas.", "search": "The learned potential PET-MAD began 36 scans and 80 guesses with the bonds half made, and refined the lowest.", "known_errors": ["Against 9 binding energies of H, O and small molecules on Ru, Rh and Ir, derived from measurements, the mean absolute error was 0.33 eV (29% of the mean size) in rev-vdW-DF2, 0.49 (43%) in r²SCAN+rVV10, 0.33 (29%) in optB88-vdW and 0.29 (25%) in RPBE. In rev-vdW-DF2, all of them were too strong. RPBE's error is mostly that of NH₃ and two alkanes, which it binds too weakly or not at all. In rev-vdW-DF2, 7 differences between them of over 0.2 eV (0.61 on average) were 25% off, and 100% had the right sign. So rev-vdW-DF2 missed our pass mark (0.2 eV and 25%, with differences under 50% off and 85% right in sign). Trends between faces are barely tested. No measured case had a halogen, a precursor or a large ligand, or was on Mo or a compound.", "In all 26 whole reactions that were checked against tabulated enthalpies (of metal halides, carbonyls and RuO₄), all four methods put the way from the gaseous precursor to the film too far uphill, by a mean 1.6 to 1.9 eV a molecule (47% to 57% of the mean size). Their spread doesn't show this error, and how it's shared among the steps is unknown.", "A random 162 steps were searched again on PET-MAD alone, about three times as hard and from another seed. In rev-vdW-DF2 its top was over 0.1 eV lower (about 14% of a typical barrier) in 24, and that much higher in 11. Only 10 of the lower ones were converged saddles that lead to the products, and those were at most 0.5 eV lower.", "As a test of the program alone, VASP made r²SCAN+rVV10 single points on the same structures for 1099 steps of smaller fragments without spin. Its barriers differed from our DFT code's by a mean 0.004 eV (0.6% of their mean size), and by at most 0.03."], "outcome": "Its barrier is unknown, which doesn't show that the step is slow. The search with the potential found no path from these reactants to these products.", "reaction_energy_eV": {"rev-vdW-DF2": -2.04, "r²SCAN+rVV10": -2.16, "optB88-vdW": -1.94, "RPBE": -2.23, "range": "0.29 eV, 14% of their mean size (0.22 eV without RPBE)", "signs": "agree"}, "run_times": ["a search for a fragment's poses with the learned potential PET-MAD (93 atoms): 916 s on 16 vCPUs (Intel Xeon).", "a search for a step's saddles with the learned potential PET-MAD (98 atoms): 2,806 s on 16 vCPUs (AMD EPYC)."]}